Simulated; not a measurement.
{"material": "amorphous SiO₂/largely crystalline HfO₂ with an oxide layer of 75% Mo and 25% Dy", "family": "dipole layers between amorphous silica and largely crystalline hafnia", "design": {"dopant": "Mo", "codopant": "Dy", "share": 25}, "added_cations_1e14_per_cm2": {"Dy": 1.81, "Mo": 5.44}, "method": "Learned potentials made this structure. NEP89 quenched the two films, and PET-MAD relaxed them, and then, with every mass set to 25 u, melted the middle of the stack at 5000 K, held it at 3200 K for 4.5 ps, cooled it to 1400 K in 9 ps and then to 100 K, and relaxed it. r²SCAN in our DFT code at 500 eV (PAW, Γ point, dipole correction) then relaxed it for up to 12 steps, towards 0.12 eV/Å. Atoms tagged 0 stayed where the potentials put them, and those tagged 2 moved as one body. The undoped stacks' and crystalline oxides' values were calculated beforehand in our DFT code, with the same PAW files. A threshold shift is the vacuum step of a blank, which is the same stack with a layer of HfO₂, less this stack's. The learned potential is poor for open 4f shells, so it melted Y in place of Dy, and only the DFT relaxation tells the two apart. There Dy is trivalent, with its 4f electrons held in the core, so their levels are left out of the gap.", "check_against_measurements": "This method missed its check: for six elements, differences between mean shifts were 0.32 V off, where 0.25 was allowed and predicting no change gives 0.44. That supports a large change's direction, and not its size. The other quantities are unchecked. Measured with Dy alone, in other stacks: about −0.25 V from a 1 nm cap, of which an unknown share reached the interface (Van Elshocht et al., Journal of Vacuum Science and Technology B 27, 209, 2009). No measured shift was compared for Mo.", "limits": "There is no silicon channel, gate metal or fixed charge, and the layer was put at the interface by hand. The potentials have no explicit long-range electrostatics. PET-MAD's energies favour large dipoles more than r²SCAN's do, so it probably exaggerates differences between layers. The slab's free faces can set its gap. The melt's height is fixed by an assumed volume for each oxide, which the added thickness mostly repeats.", "note": "This is one small glass. Its step scatters from glass to glass by 0.6 to 1.2 V, depending on the layer, so only the mean of many is a prediction. A state's shares are as our DFT code divides it among the atoms, and another division would give other shares.", "caution": "Some of these results are doubtful; see the notes after them.", "zero_of_the_shifts": "The blank only adds HfO₂ to HfO₂, which should shift nothing, yet its vacuum step lies 0.26 ± 0.05 V from that of the stack with no layer, for an unknown cause. So the zero of these shifts is unsure by about that much, and those from the blank were mostly more negative than the measured ones. This layer's mean shift is negative from the blank and positive from the stack with no layer, so the calculation doesn't show which way it moves a threshold.", "threshold_shift_of_all_cells_V": {"mean": -0.153, "standard_error": 0.077, "cells": 123, "mean_from_the_stack_with_no_layer": 0.105}, "r2SCAN": {"vacuum_step_hafnia_less_silica_eV": -0.812, "slab_gap_eV": 2.387, "highest_filled_state_shares": {"O": 0.95, "Si": 0.0, "Hf": 0.04, "Mo": 0.0, "Dy": 0.0}, "lowest_empty_state_shares": {"O": 0.37, "Si": 0.0, "Hf": 0.04, "Mo": 0.59, "Dy": 0.0}, "threshold_shift_V": -0.334, "largest_force_left_eV_per_angstrom": 0.089, "dopants": {"Dy": {"effective_coordination_number": 5.17, "oxygen_bond_angstrom": 2.279, "share_of_its_oxygens_on_Si": 0.42, "share_of_its_oxygens_on_Hf": 0.42}, "Mo": {"effective_coordination_number": 4.07, "oxygen_bond_angstrom": 1.787, "share_of_its_oxygens_on_Si": 0.15, "share_of_its_oxygens_on_Hf": 0.54}}, "Si_O_Si_bridges": 43, "oxygens_on_one_Si": 9, "O_O_bonds": 0}, "structure_from_the_learned_potentials": {"cell_angstrom": [10.5, 10.5, 30.0], "elements": "O O O O O O O O O Si O O Si Si O Si Si Si O O O O O O O Si O O O O O Si O O O O O O O O O O Si Si Si O Si O O O Si O O O Si Si O O Si Si Si O Si O Si Si O O Si O Si Si O Hf O O Hf Hf Hf O O Hf Hf O O O O Hf O O O O Hf Hf Hf Hf Hf O O O O Hf Hf O O O Hf O Hf O O O Hf Hf O O Hf O O Hf O Hf O O O Hf Hf O O O O O O Hf O O O O O O O O O O Mo Mo O O O O O O Mo Mo O Mo Mo O O O O O O O O Dy O O Dy O O O O", "tags": "01101110110101000101001000100111001000011100110111111101000100000100111121112212122111121122111111222112222212221121222222121221111122122212111111111111111111111111111111111", "positions_angstrom": [[2.528, 2.356, 7.624], [2.313, 7.376, 10.735], [9.657, 0.818, 10.096], [9.384, 2.866, 5.351], [3.81, 10.364, 12.274], [0.583, 4.23, 11.672], [7.088, 7.393, 17.33], [5.701, 1.542, 8.009], [2.98, 4.769, 10.939], [2.35, 8.442, 9.498], [9.777, 0.232, 5.621], [6.374, 8.662, 10.311], [1.121, 2.605, 8.398], [8.356, 1.465, 10.843], [4.651, 5.591, 5.081], [5.046, 5.304, 8.235], [5.757, 1.38, 6.396], [10.02, 9.824, 9.583], [10.267, 6.33, 7.436], [6.462, 0.918, 15.026], [6.161, 8.542, 7.739], [0.676, 4.146, 8.241], [5.935, 8.798, 14.755], [8.3, 8.687, 6.069], [2.06, 7.514, 8.222], [2.782, 2.344, 6.005], [9.895, 7.394, 13.662], [6.246, 7.569, 5.296], [6.214, 5.723, 7.204], [9.108, 8.766, 10.425], [1.135, 9.513, 9.675], [9.496, 4.332, 11.303], [2.756, 3.814, 5.317], [6.211, 10.37, 5.922], [4.719, 1.813, 10.525], [10.495, 1.789, 7.556], [9.468, 9.701, 8.075], [2.093, 6.323, 5.912], [4.251, 1.66, 5.783], [3.892, 8.988, 9.303], [1.479, 2.49, 9.948], [4.386, 6.888, 12.256], [6.706, 8.83, 6.242], [8.045, 3.649, 5.937], [3.381, 6.289, 11.247], [4.943, 2.02, 13.225], [3.29, 5.213, 5.9], [7.694, 7.936, 12.437], [1.139, 9.367, 14.934], [4.878, 6.615, 9.26], [4.035, 1.43, 11.983], [5.469, 3.985, 9.103], [7.661, 0.136, 11.576], [7.251, 2.115, 9.87], [1.117, 7.121, 6.951], [6.858, 9.917, 15.41], [1.428, 1.684, 5.356], [7.371, 4.934, 5.109], [9.78, 4.975, 8.203], [1.927, 3.463, 11.184], [6.162, 5.963, 5.598], [6.855, 2.518, 5.961], [9.676, 9.382, 6.504], [8.59, 4.231, 7.377], [10.389, 1.69, 5.925], [5.354, 8.249, 9.13], [3.717, 4.89, 7.43], [0.492, 8.458, 6.259], [7.696, 9.02, 11.208], [9.304, 4.954, 9.779], [5.732, 2.381, 9.397], [8.462, 6.696, 13.198], [3.534, 9.175, 24.919], [3.582, 4.699, 19.202], [10.469, 0.325, 21.212], [3.754, 8.268, 21.136], [1.785, 2.774, 24.489], [1.786, 8.023, 24.486], [0.278, 4.483, 19.557], [7.037, 6.734, 24.855], [2.963, 2.771, 14.87], [3.534, 5.359, 23.388], [5.285, 8.022, 24.487], [2.78, 8.254, 16.937], [2.164, 3.358, 19.819], [5.005, 3.156, 19.555], [7.041, 8.09, 20.691], [0.039, 0.109, 23.388], [8.925, 8.022, 19.045], [0.041, 8.089, 20.935], [0.033, 3.924, 24.912], [5.284, 9.489, 23.099], [1.506, 1.6, 20.596], [5.489, 1.635, 20.834], [5.366, 6.955, 20.797], [7.204, 9.062, 18.822], [6.973, 4.264, 19.6], [8.498, 9.584, 15.032], [0.036, 6.735, 24.855], [3.537, 1.484, 24.861], [1.786, 4.238, 23.097], [1.78, 10.193, 16.894], [10.41, 9.497, 19.389], [8.788, 9.493, 23.095], [1.788, 1.512, 22.907], [8.789, 6.764, 22.901], [8.785, 2.772, 24.482], [0.036, 9.176, 24.913], [8.622, 1.573, 20.678], [7.032, 3.923, 24.908], [5.282, 1.51, 22.901], [7.036, 1.483, 24.852], [8.827, 6.871, 20.737], [1.874, 7.2, 20.859], [5.285, 6.761, 22.903], [8.608, 0.017, 19.305], [5.284, 2.773, 24.482], [8.785, 4.241, 23.094], [8.791, 1.513, 22.899], [0.035, 5.358, 23.387], [1.788, 6.76, 22.903], [7.036, 0.107, 23.386], [5.58, 0.093, 19.5], [3.535, 3.926, 24.914], [6.958, 10.078, 17.053], [7.034, 5.358, 23.386], [3.535, 0.108, 23.392], [0.101, 5.617, 21.286], [3.23, 5.223, 17.285], [0.368, 3.907, 14.755], [2.057, 8.898, 19.585], [0.194, 9.271, 17.442], [1.788, 9.487, 23.095], [8.787, 8.025, 24.483], [7.061, 0.426, 21.374], [3.535, 6.733, 24.858], [0.036, 1.484, 24.858], [5.283, 4.24, 23.092], [3.504, 0.578, 20.984], [7.036, 9.174, 24.912], [5.431, 5.663, 19.23], [8.854, 2.403, 15.886], [10.301, 2.824, 20.618], [7.018, 5.613, 21.263], [10.06, 9.155, 14.198], [2.459, 6.62, 16.289], [5.202, 6.095, 15.791], [2.69, 2.393, 12.09], [8.76, 5.415, 12.268], [0.204, 3.822, 17.63], [3.435, 10.463, 18.136], [7.053, 4.527, 17.184], [3.902, 9.569, 19.583], [0.033, 2.911, 16.074], [1.755, 5.937, 19.304], [4.302, 1.761, 14.996], [6.82, 6.05, 16.238], [10.148, 10.1, 12.812], [8.902, 2.825, 11.58], [1.124, 0.734, 18.883], [8.828, 5.239, 19.448], [3.568, 0.12, 15.323], [2.871, 6.907, 14.579], [5.048, 8.272, 19.003], [4.992, 2.499, 16.479], [4.059, 8.696, 13.735], [3.578, 5.654, 21.14], [7.058, 2.952, 21.185], [7.036, 1.961, 16.975], [1.012, 1.394, 16.085], [0.783, 6.409, 16.34], [7.88, 2.525, 18.93], [7.752, 6.209, 14.582]]}, "structure_after_r2SCAN": {"cell_angstrom": [10.5, 10.5, 30.0], "elements": "O O O O O O O O O Si O O Si Si O Si Si Si O O O O O O O Si O O O O O Si O O O O O O O O O O Si Si Si O Si O O O Si O O O Si Si O O Si Si Si O Si O Si Si O O Si O Si Si O Hf O O Hf Hf Hf O O Hf Hf O O O O Hf O O O O Hf Hf Hf Hf Hf O O O O Hf Hf O O O Hf O Hf O O O Hf Hf O O Hf O O Hf O Hf O O O Hf Hf O O O O O O Hf O O O O O O O O O O Mo Mo O O O O O O Mo Mo O Mo Mo O O O O O O O O Dy O O Dy O O O O", "tags": "01101110110101000101001000100111001000011100110111111101000100000100111121112212122111121122111111222112222212221121222222121221111122122212111111111111111111111111111111111", "positions_angstrom": [[2.528, 2.356, 7.624], [2.293, 7.398, 10.75], [9.636, 0.893, 10.016], [9.384, 2.866, 5.351], [3.875, 10.433, 12.265], [0.622, 4.253, 11.631], [7.415, 7.887, 17.076], [5.701, 1.542, 8.009], [3.03, 4.839, 11.035], [2.35, 8.45, 9.498], [9.777, 0.232, 5.621], [6.383, 8.73, 10.281], [1.121, 2.605, 8.398], [8.363, 1.526, 10.831], [4.651, 5.591, 5.081], [5.046, 5.304, 8.235], [5.757, 1.38, 6.396], [10.036, 9.88, 9.569], [10.267, 6.33, 7.436], [6.895, 1.388, 14.667], [6.161, 8.542, 7.739], [0.676, 4.146, 8.241], [6.212, 9.264, 14.539], [8.3, 8.687, 6.069], [2.06, 7.514, 8.222], [2.782, 2.344, 6.005], [10.136, 7.664, 13.373], [6.246, 7.569, 5.296], [6.214, 5.723, 7.204], [9.125, 8.823, 10.4], [1.148, 9.548, 9.647], [9.542, 4.379, 11.287], [2.756, 3.814, 5.317], [6.211, 10.37, 5.922], [4.616, 1.813, 10.396], [10.495, 1.789, 7.556], [9.468, 9.701, 8.075], [2.093, 6.323, 5.912], [4.251, 1.66, 5.783], [3.889, 8.991, 9.292], [1.539, 2.531, 9.943], [4.489, 7.071, 12.182], [6.706, 8.83, 6.242], [8.045, 3.649, 5.937], [3.391, 6.377, 11.345], [5.152, 2.162, 12.941], [3.29, 5.213, 5.9], [7.747, 7.994, 12.37], [1.464, 9.723, 14.547], [4.905, 6.63, 9.227], [4.067, 1.481, 11.909], [5.471, 3.997, 9.097], [7.704, 0.186, 11.572], [7.213, 2.161, 9.907], [1.117, 7.121, 6.951], [7.215, 10.373, 15.079], [1.428, 1.684, 5.356], [7.371, 4.934, 5.109], [9.78, 4.975, 8.203], [1.984, 3.506, 11.189], [6.162, 5.963, 5.598], [6.855, 2.518, 5.961], [9.676, 9.382, 6.504], [8.59, 4.231, 7.377], [10.389, 1.69, 5.925], [5.353, 8.255, 9.128], [3.717, 4.89, 7.43], [0.492, 8.458, 6.259], [7.706, 9.084, 11.161], [9.302, 4.98, 9.767], [5.712, 2.398, 9.377], [8.704, 6.885, 13.077], [3.936, 9.698, 24.563], [3.97, 5.172, 18.887], [10.874, 0.825, 20.85], [4.143, 8.793, 20.793], [2.188, 3.298, 24.133], [2.188, 8.547, 24.13], [0.663, 4.971, 19.214], [7.439, 7.258, 24.499], [3.475, 3.315, 14.683], [3.937, 5.883, 23.032], [5.688, 8.546, 24.131], [3.246, 8.692, 16.222], [2.558, 3.844, 19.496], [5.395, 3.668, 19.258], [7.438, 8.595, 20.357], [0.441, 0.633, 23.032], [9.306, 8.529, 18.698], [0.422, 8.593, 20.589], [0.435, 4.448, 24.556], [5.686, 10.013, 22.743], [1.909, 2.082, 20.233], [5.892, 2.132, 20.486], [5.763, 7.46, 20.444], [7.591, 9.592, 18.51], [7.353, 4.755, 19.258], [8.828, 9.962, 14.656], [0.438, 7.259, 24.499], [3.939, 2.008, 24.505], [2.188, 4.762, 22.741], [2.157, 10.656, 16.521], [10.809, 9.98, 19.029], [9.19, 10.017, 22.739], [2.19, 2.036, 22.551], [9.191, 7.288, 22.545], [9.188, 3.296, 24.126], [0.438, 9.7, 24.557], [9.032, 2.074, 20.325], [7.435, 4.447, 24.552], [5.684, 2.034, 22.545], [7.439, 2.007, 24.496], [9.217, 7.374, 20.377], [2.246, 7.685, 20.506], [5.688, 7.285, 22.547], [9.028, 0.538, 18.925], [5.686, 3.297, 24.126], [9.187, 4.765, 22.738], [9.193, 2.037, 22.543], [0.437, 5.882, 23.031], [2.19, 7.284, 22.548], [7.438, 0.63, 23.03], [5.953, 0.602, 19.147], [3.938, 4.45, 24.558], [7.387, 10.571, 16.714], [7.437, 5.882, 23.031], [3.938, 0.632, 23.036], [0.506, 6.127, 20.927], [3.54, 5.598, 16.959], [0.96, 4.47, 14.495], [2.448, 9.335, 19.221], [0.612, 9.693, 17.088], [2.19, 10.011, 22.739], [9.189, 8.549, 24.127], [7.469, 0.917, 21.003], [3.937, 7.257, 24.503], [0.438, 2.007, 24.502], [5.685, 4.763, 22.736], [3.895, 1.084, 20.627], [7.438, 9.698, 24.556], [5.798, 6.177, 18.872], [9.258, 3.066, 15.442], [10.708, 3.316, 20.266], [7.404, 6.121, 20.902], [10.378, 9.445, 13.851], [2.701, 6.958, 15.991], [5.452, 6.658, 15.512], [2.715, 2.422, 12.113], [8.906, 5.523, 12.251], [0.624, 4.211, 17.318], [3.817, 10.823, 17.759], [7.29, 4.966, 16.954], [4.299, 10.051, 19.262], [0.469, 3.411, 15.713], [2.156, 6.421, 18.959], [4.712, 2.18, 14.78], [7.048, 6.518, 16.064], [10.455, 10.299, 12.41], [8.92, 2.885, 11.568], [1.545, 1.208, 18.51], [9.224, 5.733, 19.096], [3.873, 0.609, 15.098], [2.9, 6.945, 14.248], [5.453, 8.767, 18.667], [5.472, 2.852, 16.267], [4.21, 8.918, 13.816], [3.975, 6.165, 20.796], [7.466, 3.446, 20.836], [7.542, 2.42, 16.62], [1.341, 1.825, 15.677], [1.037, 6.895, 16.282], [8.296, 3.027, 18.592], [8.108, 6.488, 14.535]]}, "notes_on_the_results": {"known_limit": "Where our DFT code holds a lanthanide's 4f shell in the core, it uses pslibrary's PAW files with an added f projector. That projector was set by agreement with VASP, so a repeat in VASP isn't wholly independent. "}, "run_times": ["melt and quench of 2 cells with the learned potential PET-MAD, 64 runs (173 atoms): 3,286 to 8,444 s each on 4 vCPUs (AMD EPYC, Intel Xeon).", "r²SCAN relaxation in our DFT code, 126 runs (173 atoms): 131 to 970 s each on 16 vCPUs (AMD EPYC, Intel Xeon).", "HSE06 single point in our DFT code, 4 runs (173 atoms): 811 to 1,374 s each on 16 vCPUs (AMD EPYC, Intel Xeon)."]}